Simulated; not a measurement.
{"material": "amorphous C₈₁H₁₉ at 3.217 g/cm³", "family": "covalent amorphous films", "design": {"base": "C", "second": "H", "second_percent": 19, "third": null, "third_percent": 0, "fourth": null, "fourth_percent": 0, "packing": 105}, "nominal_atomic_percent": {"C": 81.0, "H": 19.0}, "method": "Learned potentials (NEPs) cooled 6 melts of about 116 atoms (starting temperature 4000 K) at 8.8 to 140 K/ps, at the design's density. Of several coolings of each, the amorphous one of lowest energy was annealed by the learned potential PET-MAD. The amorphous ones were 6 from NEP89. r²SCAN+rVV10 then relaxed each glass's atoms at 0 K. Springs hindered gas molecules from forming while it was hot, and where there is Si they also hinder any O from bonding to C or H. The density is an input. So fast a quench leaves far more dangling bonds than a real film has, and the composition may really crystallise or unmix. VASP then calculated the cells in r²SCAN+rVV10 at one k-point, without spin. A cell counts as relaxed if no force is over 0.15 eV/Å. A learned potential proposes how the ions follow a strain or a field, and directions in which it slides are pinned. That can leave one cell's modulus a fifth too high. The moduli are Voigt's averages, an upper bound. Neighbours are counted within 0.4 Å of the sum of their covalent radii but not across four-membered rings, and their means are over the atoms other than hydrogen. The mean bond length averages each kind of bond's median, and leaves out bonds to hydrogen. The formation energy is from the elements' crystals and molecules, whose runs had their own cutoff and k-meshes, with no correction. The electrons' responses are plain r²SCAN's. The spectrum is of independent electrons on a finer mesh, with the empty bands raised by HSE06's shift. The index is at 633 nm, from ε∞ in a finite field, with that spectrum's dispersion. A defect's absorption can pull a cell's index below √ε∞.", "check_against_measurements": {"summary": "Against measurements on deposited films, at their measured densities, this method's mean error, and its root-mean-square error in a change, were: Young's modulus 15% high and 31% (9 cases, and 4 with no value); index 31% high and 76% (10 cases, and 7 with no value); dielectric constant κ 4% low and 23% (13 cases, and 1 with no value). Over amorphous materials of all sorts, they were 1% high and 2% for 50 bond lengths, and 1% high and 13% for 53 coordination numbers. The index did no better than predicting no change. No formation energy or thermal conductivity was compared.", "properties": {"Young's modulus": {"bar": "missed, with an error in a change of 31%, against a bar of 22% and 143% for predicting no change", "least_change_taken_as_resolved": "37%"}, "dielectric constant κ": {"bar": "missed, with an error in a change of 23%, against a bar of 15% and 40% for predicting no change", "least_change_taken_as_resolved": "27%"}, "mean bond length": {"bar": "missed, with an error in a change of 2.7% among films, against a bar of 2% and 22% for predicting no change", "least_change_taken_as_resolved": "4%"}, "mean coordination number": {"bar": "missed, with an error in a change of 13% (15% among films), against a bar of 10% and 69% for predicting no change", "least_change_taken_as_resolved": "17%"}}, "failed": {"refractive index": "an error in a change of 76%, against a bar of 3.5% and 18% for predicting no change"}}, "density_g_per_cm3": {"mean": 3.217, "standard_error": 0.0, "cells": 6}, "youngs_modulus_gpa": {"mean": 814.254, "standard_error": 3.275, "cells": 6}, "mean_coordination": {"mean": 3.844, "standard_error": 0.011, "cells": 6}, "mean_bond_length_angstrom": {"mean": 1.501, "standard_error": 0.002, "cells": 6}, "formation_energy_ev_per_atom": {"mean": 0.507, "standard_error": 0.014, "cells": 6}, "pressure_gpa": {"mean": 40.462, "standard_error": 0.686, "cells": 6}, "reuss_lower_bound_on_youngs_modulus_gpa": 801.135, "neighbours": {"C": {"C": {"number": 3.606, "median_distance_angstrom": 1.501}, "H": {"number": 0.238, "median_distance_angstrom": 1.071}}, "H": {"C": {"number": 1.015, "median_distance_angstrom": 1.071}}}, "notes_on_the_results": {"remarks": ["Cell 1 gave no response to a field. Its ε∞ was very uneven or far too large, as a level in the gap can make it, and is left out.", "Cell 2 gave no response to a field. Its gap in r²SCAN is under 0.25 eV, which is too narrow for a finite field.", "Cell 3 gave no response to a field. Its ε∞ was very uneven or far too large, as a level in the gap can make it, and is left out.", "Cell 4 gave no response to a field. Its gap in r²SCAN is under 0.25 eV, which is too narrow for a finite field.", "HSE06's highest filled and lowest empty levels at Γ, which may be a defect's, lie 0.49, 0.79, 1.01, 0.56 eV apart in the cells. It puts the six levels on each side of the gap 0.82 eV further apart, on average, than r²SCAN does."]}, "run_times": ["melt and quenches on learned NEPs in LAMMPS, and an anneal on PET-MAD-S 1.6, 6 runs (115 to 116 atoms): 7,447 to 7,952 s each on 4 vCPUs (AMD EPYC).", "r²SCAN+rVV10 relaxation in VASP, 6 runs (115 to 116 atoms): 227 to 827 s each on 16 vCPUs (AMD EPYC, Intel Xeon).", "r²SCAN response to a field in VASP, 2 runs (116 atoms): 429 to 1,479 s each on 16 vCPUs (AMD EPYC, Intel Xeon).", "r²SCAN+rVV10 force constants in VASP, 2 runs (116 atoms): 300 to 527 s each on 16 vCPUs (Intel Xeon).", "r²SCAN+rVV10 elastic constants in VASP, 6 runs (115 to 116 atoms): 361 to 1,569 s each on 16 vCPUs (AMD EPYC, Intel Xeon).", "HSE06 levels in VASP, 4 runs (115 to 116 atoms): 45 to 233 s each on 16 vCPUs (AMD EPYC, Intel Xeon).", "r²SCAN optical spectrum in VASP, 4 runs (115 to 116 atoms): 234 to 422 s each on 16 vCPUs (AMD EPYC, Intel Xeon).", "r²SCAN response to a field in VASP, with no result, 2 runs: 42 to 53 s each on 16 vCPUs (AMD EPYC)."]}